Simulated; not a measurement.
{"title": "C₂H₅* → H* + C₂H₄(g), at two bonded surface atoms (Al–C₂H₅ and N–H) on AlN(10-10)", "sort": "β-hydride elimination", "process": "epitaxy on AlN from the vapour, or its doping, pretreatment or contamination", "equation": "C₂H₅* → H* + C₂H₄(g)", "surface": "AlN(10-10): the unreconstructed m-plane. It is clean but for the reacting site. The site is two bonded surface atoms (Al and N), of which the first bears C₂H₅ and the second H. In the equation, * marks a group on the surface.", "series": [{"series": "β-hydride elimination, as the crystal changes (reaction: C₂H₅* → H* + C₂H₄(g); face: (10-10); cover of the other sites: none; site: two bonded surface atoms; other atom's group: H)", "what_changes": "the crystal", "here": "AlN, at two bonded surface atoms (Al–C₂H₅ and N–H)"}], "method": {"slab": "The slab has 6 atomic layers, and was built at the bulk's r²SCAN+rVV10 lattice constants. Its lowest two layers are held, as is the underside's ending of H. The top's reconstruction and cover were chosen, and weren't tested against others. For this record DFT relaxed all but the 48 held atoms of the slab's 120 (Al₄₈C₂H₂₂N₄₈), in a periodic cell of 12.42 by 9.95 Å at 90° (1.23 nm²) that is 25 Å high. Any DFT that went into making the slab beforehand, as for its lattice constants, was done in our DFT code, another plane-wave PAW code.", "dft": "Plane-wave PAW DFT in VASP 6.6.1, with a cutoff of 500 eV, a 2×2 mesh of k-points shifted from Γ by 0.5 and 0.5 of a step, Gaussian smearing of 0.02 eV and a dipole correction. Each gas is one molecule in a box, at the same cutoff. The PAW datasets are VASP's Al, C_GW_new, H_GW and N_GW_new, whose projectors are applied in real space on slabs. Structures were converged on r²SCAN+rVV10's own forces, to 0.03 eV/Å unless a doubt says otherwise, by our optimiser, in which a learned potential only chooses the next point. Each energy is then a single point from a fresh start, with its total moment held at a whole number. Where a closed shell on a slab had orbitals that polarise easily, or a narrow gap, a start with opposed moments was tried too, and a triplet if that won, if the gap was narrow or, in r²SCAN+rVV10, if one atom had filled and empty levels close together. A molecule with a small gap was tried at other total moments. Other methods began from r²SCAN+rVV10's moments, and on a slab kept an open shell's total. The lowest state is given, and that search can miss a lower one. The values in HSE06-D3(BJ), rev-vdW-DF2 and RPBE are such single points on r²SCAN+rVV10's structures, and not those methods' own minima or saddles. RPBE has no dispersion term, so can put a state that dispersion binds, as it does a large adsorbed molecule, far too high. Short launches in RPBE start each run, seed its spins, and print the charges of r²SCAN+rVV10's orbitals, which they then hold still. Their energies and forces, of which VASP can warn, aren't used.", "search": "Paths were searched with the potential PET-MAD (PET-MAD-S 1.6, learned from r²SCAN without spin), with D3(BJ) added. From 4 choices of reacting atoms it relaxed 96 poses with the bonds half made, tried to climb from 11 of them to saddles, and drove the bonds from 10 other starts, and found 10 paths, repeats included. The choices were of these sorts: the group's β H atom goes to the Al atom that bore the alkyl; the group's β H atom goes to a surface N atom that is three or more bonds from its site; the group's β H atom goes to a surface Al atom that is two bonds from its site. 2 of the lowest paths were then tried in DFT. The record gives one that runs downhill from the gas if there is one, and otherwise the lowest, preferring those without side reactions. Each saddle has a negative curvature in DFT, and was followed down on both sides. A lower path, or another reaction altogether, may exist.", "zero_point_terms": "They are harmonic, from the vibrations of 15 atoms at and around the reacting bonds, with all the others held. Each is for r²SCAN+rVV10's own states, and needn't suit a method whose value is between others. DFT's are from central differences of 0.03 Å, which soften the turning of an X–H, so that a free H₂'s or HF's reads up to about 200i cm⁻¹. "}, "known_errors": ["Too few measurements were found to check this sort of step. Against 2 barriers to ethylene's leaving from ethyl groups on Si(001), with and without Ge, with zero-point terms added and the lowest of our mechanisms for each, r²SCAN+rVV10 was off by 0.06 eV on average (3% of their mean size), and too high in 1. On the same structures the error was 0.17 eV (9%) in HSE06-D3(BJ), 0.16 eV (8%) in rev-vdW-DF2, 0.59 eV (31%) in RPBE. Both references rest on desorption peaks with an assumed prefactor, and are uncertain by about 15%. These checks, and any counts of repeated searches, are from calculations in our DFT code, another code. On our DFT code's structures for 81 cases, VASP's barriers and energies differed from that code's by a mean 0.016 eV in r²SCAN+rVV10 (1.4% of their mean size), by 0.009 eV or less in HSE06-D3(BJ) and RPBE (under 1%), and by 0.031 eV in rev-vdW-DF2 (3%). In the 38 quickest of 64 cases that were repeated whole, r²SCAN+rVV10's values differed by a median 0.013 eV (1%). But three of those searches ended with another path or site, and had values up to fourfold, or 1.5 eV, apart.", "In 94 random steps of this kind, a second search with two to four times the tries found a path more than 0.1 eV lower, or one with no barrier, in 6, where barriers averaged 1.0 eV. Six slower ones hadn't ended, and neither search can find a mechanism that wasn't among its routes.", "In our DFT code, a finer k-mesh moved barriers and reaction energies by under 0.01 eV on average (under 1%), and by 0.17 eV at most.", "Energies are electronic ones, extrapolated to no smearing, with no zero-point, thermal or entropy terms and no spin–orbit coupling. They hold for this slab and coverage, and the slab's size wasn't varied for this case."], "doubts": ["Some of these results are doubtful; see the notes after them."], "reacting_bonds": {"site_and_mechanism": "the group's β H atom goes to a surface Al atom that is two bonds from its site", "bonds_to_form": ["H118–Al1"], "bonds_to_break": ["C115–H118"], "bonds_free_to_break_or_stay": ["Al2–C115", "Al2–C114"]}, "outcome": "One saddle was found on the path. The path's largest rise is from the surface before the step to the products apart.", "values": [{"quantity": "barrier", "definition": "The energy of the saddle less that of the surface before the step.", "eV": {"r²SCAN+rVV10": 1.38, "HSE06-D3(BJ)": 1.51, "rev-vdW-DF2": 1.28, "RPBE": 1.35}, "agreement": "The slab's 3 methods with dispersion span 0.23 eV, or 17% of r²SCAN+rVV10's value.", "zero_point_term_to_add_eV": {"r²SCAN+rVV10": -0.13}}, {"quantity": "reverse barrier", "definition": "The energy of the saddle less that of the path's end.", "eV": {"r²SCAN+rVV10": 0.08, "HSE06-D3(BJ)": 0.11, "rev-vdW-DF2": 0.06, "RPBE": 0.05}, "agreement": "The slab's 3 methods with dispersion span 0.05 eV.", "zero_point_term_to_add_eV": {"r²SCAN+rVV10": -0.03}}, {"quantity": "largest rise", "definition": "Each method's own largest rise from one state to a later one, between the reactants and the products, among the states that it calculated. In r²SCAN+rVV10 it's from the surface before the step to the products apart.", "eV": {"r²SCAN+rVV10": 2.39, "HSE06-D3(BJ)": 2.51, "rev-vdW-DF2": 2.18, "RPBE": 1.65}, "agreement": "The slab's 3 methods with dispersion span 0.33 eV, or 14% of r²SCAN+rVV10's value.", "zero_point_term_to_add_eV": {"r²SCAN+rVV10": -0.18}}, {"quantity": "reaction energy", "definition": "The energy of the products apart less that of the surface before the step. It's negative where the step releases energy. The surface after was relaxed from this path's end, and may not be in its lowest form.", "eV": {"r²SCAN+rVV10": 2.39, "HSE06-D3(BJ)": 2.51, "rev-vdW-DF2": 2.18, "RPBE": 1.65}, "agreement": "The slab's 3 methods with dispersion agree on the sign, and span 0.33 eV, or 14% of r²SCAN+rVV10's value. RPBE, without dispersion, has the same sign as r²SCAN+rVV10.", "zero_point_term_to_add_eV": {"r²SCAN+rVV10": -0.18}}, {"quantity": "reaction energy to the lowest product found", "definition": "The same equation's energy, to the lowest product of a separate search over sites and conformers, which a learned potential proposed and DFT relaxed. No path to that product was calculated. This case's series take this value. Its route or site, before it relaxed: the group's β H atom goes to the Al atom that bore the alkyl. In it Al2 is bonded to H117, N22, N23 and N6; H117 is bonded to Al2.", "eV": {"r²SCAN+rVV10": 1.73, "HSE06-D3(BJ)": 1.84, "rev-vdW-DF2": 1.56, "RPBE": 1.03}, "agreement": "The slab's 3 methods with dispersion agree on the sign, and span 0.28 eV, or 16% of r²SCAN+rVV10's value. RPBE, without dispersion, has the same sign as r²SCAN+rVV10."}, {"quantity": "reaction energy before anything leaves", "definition": "The energy of the path's end less that of the surface before the step.", "eV": {"r²SCAN+rVV10": 1.31, "HSE06-D3(BJ)": 1.4, "rev-vdW-DF2": 1.23, "RPBE": 1.3}, "agreement": "The slab's 3 methods with dispersion agree on the sign, and span 0.17 eV, or 13% of r²SCAN+rVV10's value. RPBE, without dispersion, has the same sign as r²SCAN+rVV10.", "zero_point_term_to_add_eV": {"r²SCAN+rVV10": -0.1}}, {"quantity": "desorption energy of what leaves", "definition": "The energy of the products apart less that of the path's end. It includes the surface's relaxation afterwards, and no barrier to it was searched for.", "eV": {"r²SCAN+rVV10": 1.08, "HSE06-D3(BJ)": 1.11, "rev-vdW-DF2": 0.95, "RPBE": 0.34}, "agreement": "The slab's 3 methods with dispersion agree on the sign, and span 0.16 eV, or 15% of r²SCAN+rVV10's value. RPBE, without dispersion, has the same sign as r²SCAN+rVV10.", "zero_point_term_to_add_eV": {"r²SCAN+rVV10": -0.08}}], "rate_constants": {"about": "log₁₀ of rates in s⁻¹ over one saddle at one site, by harmonic transition-state theory. Each takes its method's energies, and r²SCAN+rVV10's quantum vibrations of the atoms that the zero-point terms cover, with those under 50 cm⁻¹ raised to that. The spread is that of the methods with dispersion. It isn't the whole error, since tunnelling, other paths, anharmonic motion and the other atoms' entropy are left out. None is given where a barrier is too low for the theory, or from a molecule that the method binds by under 3kT. They haven't been checked against measurements, and aren't rates of growth or etching.", "tables": [{"of": "From the surface before the step over the saddle. The products lie above this saddle, so the whole step can be far slower.", "rates": [{"celsius": 1100, "log10_per_second": {"r²SCAN+rVV10": 8.6, "HSE06-D3(BJ)": 8.2, "rev-vdW-DF2": 9.0, "RPBE": 8.7}, "spread_in_decades": 0.8}, {"celsius": 1350, "log10_per_second": {"r²SCAN+rVV10": 9.4, "HSE06-D3(BJ)": 9.0, "rev-vdW-DF2": 9.7, "RPBE": 9.5}, "spread_in_decades": 0.7}, {"celsius": 1600, "log10_per_second": {"r²SCAN+rVV10": 9.9, "HSE06-D3(BJ)": 9.6, "rev-vdW-DF2": 10.2, "RPBE": 10.0}, "spread_in_decades": 0.6}]}, {"of": "Backwards from the path's end over the saddle. The molecule can desorb instead, so this doesn't rank gases by how readily they react.", "rates": [{"celsius": 1100, "log10_per_second": {"r²SCAN+rVV10": 12.4, "HSE06-D3(BJ)": 12.3, "rev-vdW-DF2": null, "RPBE": null}}, {"celsius": 1350, "log10_per_second": {"r²SCAN+rVV10": 12.5, "HSE06-D3(BJ)": 12.4, "rev-vdW-DF2": null, "RPBE": null}}, {"celsius": 1600, "log10_per_second": {"r²SCAN+rVV10": 12.5, "HSE06-D3(BJ)": 12.4, "rev-vdW-DF2": null, "RPBE": null}}]}]}, "notes": ["HSE06-D3(BJ)'s exact exchange is on VASP's coarser grid (PRECFOCK = Fast). "], "states": {"about": "All of these are r²SCAN+rVV10's, unless a key names another method. An atom's number is its place in the cell, and a bonded neighbour is any atom within about 1.3 times the sum of the covalent radii, which at a saddle can be a mere contact. Energies count from the surface before the step, with any arriving gas far away. An imaginary wavenumber is from DFT's curvature along a direction that the optimiser's model gave, so its size is roughly a lower limit. Stiff vibrations are the harmonic ones above 1300 cm⁻¹, of the atoms around the reacting bonds alone. A slab's gap and edges are those of the whole thin slab at its k-points, surface states and underside included, so they aren't the material's own. Those points omit Γ, so they can overstate even the slab's gap, and serve only to compare states. Where a molecule has no bound empty level, its LUMO is a state of its box. The dipole is the whole cell's, and is positive where its positive end is on top. Bader's charges are from VASP's smooth valence density, in basins that critic2 found, and in tests lay up to 0.23 e from those of our DFT code (about 6% of Si's, and 10% of H's). Bader's charges are left out where their basins were doubtful, and on a slab with covalent bonds between like atoms, where their signs can mislead. Hirshfeld's are on another scale, and are usually several times smaller. ", "in_order": [{"state": "the surface before the step", "is": "a minimum", "energy_eV": 0.0, "lengths_Å": {"H118–Al1": 2.53, "C115–H118": 1.1, "Al2–C115": 2.89, "Al2–C114": 1.98}, "bonded_neighbours_Å": {"Al1": "N5 1.78, N22 1.83, N21 1.86", "Al2": "N22 1.90, N23 1.90, N6 1.93, C114 1.98", "C114": "H119 1.10, H120 1.10, C115 1.54, Al2 1.98", "C115": "H116 1.10, H118 1.10, H117 1.11, C114 1.54", "H118": "C115 1.10"}, "bader_charges_e": {"Al1": 2.36, "Al2": 2.37, "C114": -0.6, "C115": -0.01, "H118": -0.01}, "hirshfeld_charges_e": {"Al1": 0.5, "Al2": 0.42, "C114": -0.21, "C115": -0.09, "H118": 0.04}, "gap_eV": {"r²SCAN+rVV10": 3.32, "HSE06-D3(BJ)": 4.07}, "band_edges_from_the_vacuum_eV": {"r²SCAN+rVV10": {"highest_filled": -5.62, "lowest_empty": -2.31}, "HSE06-D3(BJ)": {"highest_filled": -6.13, "lowest_empty": -2.06}}, "dipole_e_Å": 1.05}, {"state": "the path's start", "is": "a minimum", "energy_eV": 0.0, "lengths_Å": {"H118–Al1": 2.25, "C115–H118": 1.11, "Al2–C115": 2.89, "Al2–C114": 1.98}}, {"state": "the saddle", "is": "a saddle", "energy_eV": 1.38, "lengths_Å": {"H118–Al1": 1.62, "C115–H118": 2.28, "Al2–C115": 2.9, "Al2–C114": 2.23}, "angles_deg": {"C115–H118–Al1": 121}, "bonded_neighbours_Å": {"Al1": "H118 1.62, N5 1.83, N21 1.92, N22 1.93", "Al2": "N22 1.82, N23 1.86, N6 1.89, C114 2.23", "C114": "H120 1.09, H119 1.09, C115 1.36, Al2 2.23", "C115": "H117 1.08, H116 1.09, C114 1.36", "H118": "Al1 1.62"}, "hirshfeld_charges_e": {"Al1": 0.36, "Al2": 0.47, "C114": -0.1, "C115": 0.03, "H118": -0.15}, "gap_eV": {"r²SCAN+rVV10": 2.17, "HSE06-D3(BJ)": 3.01}, "dipole_e_Å": 1.3}, {"state": "the path's end", "is": "a minimum", "energy_eV": 1.31, "lengths_Å": {"H118–Al1": 1.6, "C115–H118": 2.85, "Al2–C115": 2.43, "Al2–C114": 2.49}, "bonded_neighbours_Å": {"Al1": "H118 1.60, N5 1.83, N21 1.93, N22 1.96", "Al2": "N22 1.82, N23 1.84, N6 1.88, C115 2.43, C114 2.49", "C114": "H119 1.09, H120 1.09, C115 1.34, Al2 2.49", "C115": "H116 1.09, H117 1.09, C114 1.34, Al2 2.43", "H118": "Al1 1.60"}, "bader_charges_e": {"Al1": 2.35, "Al2": 2.38, "C114": -0.34, "C115": -0.1, "H118": -0.75}, "hirshfeld_charges_e": {"Al1": 0.35, "Al2": 0.48, "C114": -0.02, "C115": -0.02, "H118": -0.18}, "gap_eV": {"r²SCAN+rVV10": 2.09, "HSE06-D3(BJ)": 3.04}, "dipole_e_Å": 1.22}, {"state": "the surface after the step", "is": "a minimum", "lengths_Å": {"H118–Al1": 1.6}, "stiff_vibrations_per_cm": [1845, 3442], "bonded_neighbours_Å": {"Al1": "H118 1.60, N5 1.83, N21 1.94, N22 1.96", "Al2": "N22 1.78, N23 1.81, N6 1.85", "H118": "Al1 1.60"}, "bader_charges_e": {"Al1": 2.35, "Al2": 2.35, "H118": -0.75}, "hirshfeld_charges_e": {"Al1": 0.35, "Al2": 0.59, "H118": -0.18}, "gap_eV": {"r²SCAN+rVV10": 2.67, "HSE06-D3(BJ)": 3.4}, "band_edges_from_the_vacuum_eV": {"r²SCAN+rVV10": {"highest_filled": -5.37, "lowest_empty": -2.7}, "HSE06-D3(BJ)": {"highest_filled": -5.84, "lowest_empty": -2.44}}, "dipole_e_Å": 0.86}, {"state": "the leaving gas", "is": "a molecule of C₂H₄", "stiff_vibrations_per_cm": [1374, 1463, 1681, 3114, 3128, 3189, 3218], "bonded_neighbours_Å": {"C114": "H120 1.09, H119 1.09, C115 1.33", "C115": "H116 1.08, H117 1.08, C114 1.33"}, "hirshfeld_charges_e": {"C114": -0.09, "C115": -0.09}, "homo_lumo_gap_eV": {"r²SCAN+rVV10": 6.23, "HSE06-D3(BJ)": 7.09}}]}, "structures": {"about": "Positions in Å of the reacting groups and the atoms that hold them, with the vacuum along +z. The slab is periodic in its plane, so two bonded atoms may be printed a cell apart. The minima and saddles are r²SCAN+rVV10's.", "the path's start": "Al1 1.59 2.57 13.60; Al2 4.63 2.41 13.84; N5 1.56 4.35 13.72; N6 4.65 4.34 13.71; N21 0.02 1.85 12.91; N22 3.11 1.87 12.85; N23 6.19 1.87 12.89; C114 4.30 2.01 15.76; C115 2.79 1.90 16.01; H116 2.36 1.03 15.49; H117 2.52 1.76 17.07; H118 2.26 2.83 15.72; H119 4.78 1.07 16.05; H120 4.72 2.79 16.42", "the saddle": "Al1 1.55 2.56 13.83; Al2 4.63 2.42 13.70; N5 1.56 4.38 13.71; N6 4.65 4.31 13.74; N21 0.02 1.86 12.89; N22 3.09 1.88 12.88; N23 6.20 1.87 12.87; C114 4.92 1.84 15.84; C115 3.68 1.57 16.30; H116 3.21 0.61 16.09; H117 3.13 2.26 16.93; H118 1.65 2.01 15.34; H119 5.49 1.00 15.42; H120 5.46 2.72 16.17", "the path's end": "Al1 1.52 2.55 13.87; Al2 4.64 2.43 13.66; N5 1.56 4.38 13.72; N6 4.66 4.31 13.74; N21 0.02 1.86 12.88; N22 3.08 1.88 12.90; N23 6.21 1.87 12.86; C114 5.59 1.85 15.90; C115 4.25 1.84 15.99; H116 3.69 0.92 15.82; H117 3.67 2.72 16.27; H118 1.47 2.00 15.37; H119 6.14 0.94 15.66; H120 6.16 2.76 16.10"}, "notes_on_the_results": {"doubts": ["This path's product lies 0.7 eV above the lowest that was found in r²SCAN+rVV10, so the rise to it is this path's alone, and the step's may be far lower."]}, "run_times": ["relaxations with the learned potential PET-MAD and D3(BJ) (120 atoms): 46 s on 8 vCPUs (Intel Xeon).", "search for the step's paths with the learned potential PET-MAD and D3(BJ) (120 atoms): 1,713 s on 16 vCPUs (AMD EPYC).", "r²SCAN+rVV10 relaxation in VASP, with the learned potential PET-MAD choosing the steps, 5 runs (114 to 120 atoms): 337 to 1,669 s each on 32 vCPUs (AMD EPYC).", "r²SCAN+rVV10 single point in VASP, after a rough start in RPBE, 11 runs (114 to 120 atoms): 231 to 3,105 s each on 32 vCPUs (AMD EPYC, Intel Xeon).", "r²SCAN+rVV10 search for saddles and their ends in VASP, with the learned potential PET-MAD choosing the steps, 2 runs (120 atoms): 12,833 to 22,887 s each on 32 vCPUs (AMD EPYC, Intel Xeon).", "search for the lowest product with the learned potential PET-MAD and D3(BJ) (120 atoms): 180 s on 16 vCPUs (Intel Xeon).", "r²SCAN+rVV10 relaxation of a molecule in VASP, with the learned potential PET-MAD choosing the steps (6 atoms): 100 s on 8 vCPUs (Intel Xeon).", "r²SCAN+rVV10 single point of a molecule in VASP, after a rough start in RPBE (6 atoms): 104 s on 8 vCPUs (AMD EPYC).", "rev-vdW-DF2 single point in VASP, after a rough start in RPBE, 5 runs (114 to 120 atoms): 315 to 410 s each on 16 vCPUs (AMD EPYC).", "RPBE single point in VASP, after a rough start in RPBE, 5 runs (114 to 120 atoms): 128 to 366 s each on 16 vCPUs (AMD EPYC, Intel Xeon).", "HSE06-D3(BJ) single point in VASP, after a rough start in RPBE, 5 runs (114 to 120 atoms): 1,211 to 3,540 s each on 32 vCPUs (AMD EPYC, Intel Xeon).", "rev-vdW-DF2 single point of a molecule in VASP, after a rough start in RPBE (6 atoms): 58 s on 8 vCPUs (AMD EPYC).", "RPBE single point of a molecule in VASP, after a rough start in RPBE (6 atoms): 25 s on 8 vCPUs (AMD EPYC).", "HSE06-D3(BJ) single point of a molecule in VASP, after a rough start in RPBE (6 atoms): 36 s on 8 vCPUs (AMD EPYC).", "r²SCAN+rVV10 force constants by finite differences in VASP, 4 runs (114 to 120 atoms): 7,144 to 12,618 s each on 32 vCPUs (AMD EPYC).", "r²SCAN+rVV10 force constants by finite differences in VASP (6 atoms): 886 s on 8 vCPUs (AMD EPYC)."]}